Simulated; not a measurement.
{"formula": "C17H14CoN2O4", "space_group": "P-1", "property": "band gap", "method": {"name": "HSE06, without phonons or spin–orbit coupling", "program": "dft", "known_error": "In our tests on 44 magnetic insulators of 3d metals, HSE06 missed the measured gap, mostly an edge of absorption, by 0.7 eV on average, and was usually too wide."}, "notes": ["Excitations within a partly filled d shell can absorb light far below this gap.", "Coordinates of k are in the reciprocal axes of the conventional cell.", "The remaining notes are on the crystal's structure and ground state.", "r²SCAN+rVV10 can choose the wrong magnetic order, or give one to a crystal that really has none."], "caution": "The crystal's structure or ground state is in some doubt; see the notes after the results.", "structure": {"cell": {"a": 6.745, "b": 9.352, "c": 10.883, "alpha": 87.63, "beta": 89.48, "gamma": 88.82}, "sites": [["N", "2i", 0.231, 0.1687, 0.4032], ["N", "2i", 0.2451, 0.0718, 0.178], ["H", "2i", 0.1185, 0.224, 0.9883], ["H", "2i", 0.105, 0.4042, 0.603], ["H", "2i", 0.1442, 0.4314, 0.4418], ["H", "2i", 0.1474, 0.0854, 0.8827], ["H", "2i", 0.2249, 0.1807, 0.7095], ["H", "2i", 0.2586, 0.9147, 0.6941], ["H", "2i", 0.2824, 0.4815, 0.9437], ["H", "2i", 0.293, 0.407, 0.7974], ["H", "2i", 0.2687, 0.8492, 0.9441], ["H", "2i", 0.2968, 0.7059, 0.5566], ["H", "2i", 0.2998, 0.6677, 0.1154], ["H", "2i", 0.3088, 0.6151, 0.3452], ["H", "2i", 0.3475, 0.4257, 0.5431], ["H", "2i", 0.3559, 0.181, 0.931], ["Co", "2i", 0.2171, 0.2813, 0.2354], ["C", "2i", 0.0975, 0.587, 0.8094], ["C", "2i", 0.2026, 0.38, 0.5258], ["C", "2i", 0.2226, 0.2223, 0.5146], ["C", "2i", 0.2144, 0.1359, 0.9602], ["C", "2i", 0.2334, 0.1319, 0.6211], ["C", "2i", 0.2528, 0.9862, 0.6129], ["C", "2i", 0.2444, 0.0275, 0.0631], ["C", "2i", 0.2507, 0.0249, 0.3935], ["C", "2i", 0.262, 0.9278, 0.4957], ["C", "2i", 0.2873, 0.5077, 0.8448], ["C", "2i", 0.2591, 0.973, 0.2722], ["C", "2i", 0.268, 0.8816, 0.0386], ["C", "2i", 0.2781, 0.8245, 0.2555], ["C", "2i", 0.285, 0.7805, 0.1335], ["C", "2i", 0.2829, 0.7783, 0.4765], ["C", "2i", 0.2907, 0.7285, 0.3605], ["C", "2i", 0.4691, 0.5931, 0.8125], ["O", "2i", 0.0597, 0.482, 0.2033], ["O", "2i", 0.0953, 0.7222, 0.7949], ["O", "2i", 0.4398, 0.3432, 0.1053], ["O", "2i", 0.469, 0.3998, 0.2973]], "relaxed_in": "r²SCAN+rVV10", "starting_structure": "a measured one from the Crystallography Open Database"}, "values": {"band_gap_eV": 3.22, "gap_type": "direct", "valence_top_at": "Γ", "conduction_bottom_at": "Γ", "least_direct_gap_eV": 3.22}, "ground_state": {"method": "r²SCAN+rVV10", "program": "dft", "energy_above_hull_meV_per_atom": 151, "band_gap_eV": 1.76, "magnetic_order": "ferromagnetic", "kind_of_order_is_decided_in_this_method": false}, "notes_on_the_results": {"notes": ["Both edges belong to the minority spin.", "The conduction bands are as low at the zone-boundary point k = (0, 0.5, 0), to within 0.01 eV.", "The remaining notes are on the crystal's structure and ground state.", "Its volume ends 6% smaller than in the measured structure from which it began. The calculation leaves out thermal and zero-point expansion.", "The magnetic order is undecided, since the lowest states are too close to rank with confidence."]}, "run_times": {"this_property": ["HSE06 single point with band energies (76 atoms, 12 k-points, bands at 8 k-points, spin-polarised): 96 s on 32 vCPUs (AMD EPYC)."]}}